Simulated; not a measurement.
{"formula": "BaSr3Sn4O12", "space_group": "Pm", "property": "orbital make-up of the electronic states", "method": {"name": "r²SCAN, with Löwdin's projections of the states", "program": "our DFT code", "known_error": "In our tests on 61 crystals, our DFT code and VASP agreed within 0.05 eV on a centre and 1 point on a share nine times in ten, but another choice of orbitals often changes a share by 10 to 60% of itself, and typically moves a centre by 0.1 eV, or by 0.3 for an early metal's d and 0.7 for a metal's p."}, "notes": ["Our DFT code projects the states on free atoms' orbitals, made orthogonal by Löwdin's method, and our own script averages over energy, so counts and shares are approximate.", "A shell's centre is the mean energy of the middle 80% of its filled states, over all its element's atoms, and its marks are the means around their 10% and 90% points. Its count includes its share of the bonds, so a formally empty shell has one too.", "What a shell has below the lowest energy that is counted, as in the 2s bands of N, O and F, is left out, so its count can be short.", "Energies are from the valence-band top, and states are counted down to −12 eV, or −17 for Ba 5p and Sn 5s. A shell may have gaps between its marks, so its centre is a mean and needn't be a level. Weight in a distant band can pull a mark far out, and the centre too.", "The shares of the highest filled and the lowest empty state are means over any states that are degenerate with them. Those within 0.3 eV can differ, since a flatter band nearby can outweigh that state.", "The rest of the states lies in shells that aren't named, such as most elements' outer s, or in no orbital, as between the atoms. Most metals' empty p shells aren't projected on, so their neighbours' counts and shares take in part of that weight.", "The empty d shells of Ba and Sr are projected on for the shares, and not for the counts.", "The d shells of Ba and Sr are wide enough to take in part of the neighbours' states, so their weight in the filled states can be too high.", "These states are calculated without spin–orbit coupling, which would split Ba 5p and Sn 5p.", "The remaining notes are on the crystal's structure and ground state.", "The gap of an oxide of Zn, Cd, In or tetravalent Sn in r²SCAN is often half the real one."], "structure": {"cell": {"a": 5.768, "b": 8.126, "c": 5.757, "beta": 89.8}, "sites": [["Ba", "1a", 0.0054, 0, 0.0071], ["Sr", "1a", 0.4963, 0, 0.5182], ["Sr", "1b", -0.0022, 0.5, 0.9775], ["Sr", "1b", 0.5023, 0.5, 0.4823], ["Sn", "2c", 0.5017, 0.2524, 0.9992], ["Sn", "2c", 1.0019, 0.252, 0.4964], ["O", "1a", 0.544, 0, 0.9779], ["O", "1a", 0.9403, 0, 0.5023], ["O", "1b", 0.0625, 0.5, 0.4958], ["O", "1b", 0.4382, 0.5, 0.0192], ["O", "2c", 0.2341, 0.232, 0.7658], ["O", "2c", 0.2809, 0.2168, 0.2769], ["O", "2c", 0.7312, 0.2866, 0.7273], ["O", "2c", 0.7754, 0.2822, 0.2247]], "relaxed_in": "r²SCAN", "starting_structure": "a calculated one from the Materials Project"}, "values": {"filled_shells": {"Ba 5p": {"electrons_per_atom": 5.9, "centre_eV": -9.98, "lower_mark_eV": -10.1, "upper_mark_eV": -8.4}, "Sn 5s": {"electrons_per_atom": 0.6, "centre_eV": -6.55, "lower_mark_eV": -9.4, "upper_mark_eV": -4.1}, "Sn 5p": {"electrons_per_atom": 0.9, "centre_eV": -3.69, "lower_mark_eV": -5.8, "upper_mark_eV": -1.8}, "O 2p": {"electrons_per_atom": 5.2, "centre_eV": -1.68, "lower_mark_eV": -4.7, "upper_mark_eV": -0.4}}, "shares_within_0.3_eV_of_the_valence_band_top_percent": {"O 2p": 95, "Sr 4d": 1, "Ba 5d": 1, "the rest": 2}, "shares_within_0.3_eV_of_the_conduction_band_bottom_percent": {"Sn 5s": 48, "O 2p": 19, "Sn 5p": 1, "the rest": 31}, "shares_of_the_highest_filled_state_percent": {"O 2p": 96, "Sr 4d": 1, "Ba 5d": 1, "the rest": 1}, "shares_of_the_lowest_empty_state_percent": {"Sn 5s": 48, "O 2p": 18, "the rest": 34}}, "ground_state": {"method": "r²SCAN", "program": "our DFT code", "energy_above_hull_meV_per_atom": 10, "magnetic_order": "none"}, "notes_on_the_results": {"notes": ["The highest energy at which Ba 5p holds most of the states is −9.79 eV, and the next band begins 1.25 eV above that."]}, "run_times": {"this_property": ["Our DFT code, r²SCAN single point with density of states, 2 runs (20 atoms, 75 k-points, 700-point k-mesh for the density of states): 68 to 90 s each on 16 vCPUs (AMD EPYC).", "Of these, the runs added for the analysis of the shells (methods run: r²SCAN) used 18 vCPU-minutes.", "Of these, the runs added for the analysis of the band edges (methods run: r²SCAN) used 24 vCPU-minutes.", "A calculation may also rest on runs that weren't added for it."]}}